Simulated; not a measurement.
{"formula": "CdBeSe2", "space_group": "Cm", "property": "Seebeck coefficient against doping and temperature", "of": {"carriers": "holes"}, "method": {"name": "Boltzmann equation at a constant relaxation time, on r²SCAN's bands with spin–orbit coupling", "program": "The DFT code and BoltzTraP2 26.3.1", "known_error": "In our only tests with gaps over 1 eV in r²SCAN, on three oxides and TiCoSb, whose gaps reach 2.2 eV, it fell short of all 14 measured coefficients, typically by a third."}, "notes": ["BoltzTraP2 interpolated the bands from 438 k-points that symmetry leaves distinct, and misses further points near the edges by about 1 meV.", "Each mass is that of one parabolic band with as many holes and the same conductivity or Seebeck coefficient.", "The values without an axis are for grains of all orientations side by side. In so low a symmetry the axes are the conductivity's principal ones, which are found anew at each doping and temperature.", "While one sign of carrier conducts, the coefficient depends on how the relaxation time changes with energy, and not on its length. The second set of values has scattering in proportion to the density of states, which in doped crystals missed measurements by more, nearly always falling short, and sometimes had the wrong sign.", "The highest power factor is sought among the dopings of 10¹⁷ to 10²¹ per cm³ that give the coefficient the carriers' own sign, and leave the Fermi level within 0.5 eV of the gap.", "Doping only moves the Fermi level in the static crystal's bands, which is crude at 10²¹ per cm³. Phonon drag and polarons are left out, and whether the crystal can be so doped or so heated isn't calculated.", "The remaining notes are on the crystal's structure and ground state.", "The gap in r²SCAN is typically 20 to 30% too narrow, by our tests."], "values": {"net_doping_per_cm3": [1e+18, 1e+19, 1e+20, 1e+21], "seebeck_coefficient_microvolt_per_K": {"300 K": [462, 270, 115, 35], "600 K": [577, 381, 200, 70], "900 K": [645, 447, 257, 103]}, "seebeck_coefficient_with_scattering_by_density_of_states_microvolt_per_K": {"300 K": [382, 194, 53, 17], "600 K": [490, 294, 118, 24], "900 K": [556, 359, 172, 41]}, "seebeck_coefficient_by_axis_microvolt_per_K": {"best conducting": {"300 K": [464, 272, 116, 35], "600 K": [579, 383, 202, 67], "900 K": [645, 448, 257, 97]}, "second": {"300 K": [459, 268, 112, 22], "600 K": [566, 370, 186, 53], "900 K": [627, 430, 239, 91]}, "third": {"300 K": [439, 250, 110, 77], "600 K": [585, 390, 221, 143], "900 K": [703, 507, 324, 188]}}, "conductivity_over_relaxation_time_1e18_per_ohm_m_s": {"300 K": [0.057, 0.55, 4.7, 28], "600 K": [0.044, 0.44, 4.0, 27], "900 K": [0.036, 0.36, 3.4, 25]}, "conductivity_over_relaxation_time_by_axis_1e18_per_ohm_m_s": {"best conducting": {"300 K": [0.13, 1.3, 11, 69], "600 K": [0.1, 1.0, 9.4, 63], "900 K": [0.084, 0.83, 7.9, 57]}, "second": {"300 K": [0.033, 0.33, 2.8, 12], "600 K": [0.025, 0.25, 2.2, 12], "900 K": [0.019, 0.19, 1.8, 11]}, "third": {"300 K": [0.0078, 0.073, 0.55, 3.9], "600 K": [0.0056, 0.055, 0.5, 4.9], "900 K": [0.0053, 0.052, 0.51, 5.7]}}, "fermi_level_below_the_valence_band_top_eV": {"300 K": [-0.07, -0.01, 0.08, 0.28], "600 K": [-0.21, -0.09, 0.05, 0.27], "900 K": [-0.38, -0.2, -0.01, 0.25]}, "conductivity_mass_in_electron_masses": {"300 K": [0.5, 0.51, 0.59, 0.99], "600 K": [0.63, 0.64, 0.7, 1.1], "900 K": [0.78, 0.79, 0.83, 1.1]}, "seebeck_mass_in_electron_masses": {"300 K": [0.78, 0.8, 0.92, 1.2], "600 K": [0.96, 0.97, 1.0, 1.2], "900 K": [1.1, 1.1, 1.1, 1.2]}, "highest_power_factor_over_relaxation_time_1e10_W_per_m_K2_s": {"300 K": 6.3, "600 K": 18, "900 K": 29}, "doping_at_that_power_factor_per_cm3": {"300 K": 1e+20, "600 K": 3e+20, "900 K": 4e+20}, "seebeck_coefficient_at_that_power_factor_microvolt_per_K": {"300 K": 115, "600 K": 136, "900 K": 153}, "gap_of_these_bands_eV": 1.97}, "structure": {"cell": {"a": 13.064, "b": 3.915, "c": 7.059, "beta": 98.6}, "sites": [["Cd", "2a", 0, 0, 0], ["Cd", "2a", 0.2383, 0, 0.7205], ["Be", "2a", 0.4878, 0, 0.471], ["Be", "2a", 0.7481, 0, 0.2425], ["Se", "2a", 0.2039, 0, 0.0798], ["Se", "2a", 0.4415, 0, 0.7605], ["Se", "2a", 0.6611, 0, 0.4945], ["Se", "2a", 0.9221, 0, 0.3238]], "relaxed_in": "r²SCAN", "starting_structure": "a calculated one from the Alexandria database"}, "ground_state": {"method": "r²SCAN", "program": "dft", "energy_above_hull_meV_per_atom": 55, "magnetic_order": "none"}, "notes_on_the_results": {"notes": ["The bands have a gap of 1.97 eV, against a gap of 2.03 eV without spin–orbit coupling.", "Within 0.3 eV of their top, the valence bands have maxima at Γ (one valley)."]}, "run_times": {"this_property": ["r²SCAN+SOC single point with band energies, 4 runs (8 atoms, 60 k-points): from 27 s (bands at 42 k-points) to 67 s (bands at 222 k-points) on 16 vCPUs (Intel Xeon), summing to 3.1 min.", "BoltzTraP2, band interpolation and Boltzmann transport (8 atoms, 12 bands, 438 irreducible k-points): 36 s on 4 vCPUs (AMD EPYC).", "BoltzTraP2, band interpolation and search for valleys (8 atoms, 12 bands, 438 irreducible k-points): 28 s on 4 vCPUs (AMD EPYC).", "Together these used 54 vCPU-minutes."]}}